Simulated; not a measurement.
{"formula": "MnPdO6", "space_group": "P1", "property": "magnetic ordering temperature, exchange couplings and magnons", "method": {"name": "r²SCAN+rVV10 fit to collinear orders' energies, with a classical Monte Carlo", "program": "The DFT code and UppASD 6.0.2", "known_error": "On insulators in our tests, it came within a quarter of the measured ordering temperature for 8 of 17, and was mostly too high."}, "notes": ["These values belong to the calculated collinear order, which may well not be the real one, and another order would have others.", "The couplings are from the energies of collinear orders, with the relaxed crystal held. 24 runs were made, in cells of up to 32 atoms. The k-meshes have 54 to 108 points.", "The Curie–Weiss temperature is much rougher than an ordering temperature, and can have the wrong sign where couplings compete.", "With the same couplings, quantum spins S would have mean-field and Curie–Weiss temperatures (S + 1)/S times as large as these classical ones.", "For Cr, Mn, Fe and Ni, r²SCAN's couplings are about 1.2 to 2.2 times too strong (judging by Alaei et al., arXiv:2504.15764). Classical spins order too low, which partly hides that in the temperature.", "The remaining notes are on the crystal's structure and ground state.", "Without a U, the gap in r²SCAN+rVV10 of a compound with moments on an open d shell can be several times too narrow.", "r²SCAN+rVV10 can choose the wrong magnetic order, or give one to a crystal that really has none."], "caution": "Some of these results are doubtful; see the notes after them.", "values": {"neel_temperature_K": null}, "structure": {"cell": {"a": 4.582, "b": 4.901, "c": 4.92, "alpha": 117.4, "beta": 100.11, "gamma": 100.8}, "sites": [["Mn", "1a", 0, 0, 0], ["Pd", "1a", 0.9627, 0.6265, 0.3496], ["O", "1a", 0.1766, 0.0289, 0.3879], ["O", "1a", 0.1936, 0.7324, 0.7819], ["O", "1a", 0.2181, 0.3666, 0.1082], ["O", "1a", 0.7295, 0.857, 0.6307], ["O", "1a", 0.7339, 0.5715, 0.9537], ["O", "1a", 0.7526, 0.1779, 0.2463]], "relaxed_in": "r²SCAN+rVV10", "starting_structure": "a calculated one from the Open Quantum Materials Database"}, "ground_state": {"method": "r²SCAN+rVV10", "program": "dft", "energy_above_hull_meV_per_atom": 578, "magnetic_order": "antiferromagnetic"}, "notes_on_the_results": {"notes": ["The fit is too poor for any of the figures below to be given as a value. Such a misfit comes from couplings of more than two spins, from orbitals that are filled differently in different orders, or from longer couplings than could be fitted.", "They are fitted to E = −Σ J e·e over pairs of unit vectors, so a positive J favours parallel spins. There are 7 couplings, out to 6.1 Å, which take in those of longer bonds. Of the couplings, 3 are too small to tell from none, and taken as none. The fit misses the energies by 36 meV per spin, where those energies span 310 meV per spin. The spins are Mn 1.4 μB, by the orders' net moments.", "The chief couplings in meV, each with the first atom's number of such neighbours and how their spins lie: Mn–Mn +61.9 (2 at 4.58 Å, parallel), +49.2 (2 at 4.90 Å, opposed), +65.0 (2 at 4.92 Å, parallel), −29.7 (2 at 5.54 Å, opposed).", "All of one atom's couplings add up to: Mn +215 meV. In such a sum each counts as positive where it favours this order. In the model, parallel spins lie 39 meV per spin below this order, with the structure held.", "Cooled in UppASD, the model ends in a spiral or canted state, 45 meV per spin below this order. That gain is 29.7% of the cooled state's energy. In that state the Mn–Mn pairs at 4.90 Å that are opposed in this order have a mean cosine of +0.80, and the Mn–Mn pairs at 5.54 Å that are opposed in this order have a mean cosine of −0.08. The gain is under twice what the fit misses its own energies by, so it doesn't show which state is really lower.", "In a classical Monte Carlo (UppASD) the cooled state orders at 694 K, against 1180 K in mean field. That state isn't the collinear order that was calculated. The Curie–Weiss temperature is +1130 K for these classical spins.", "The remaining notes are on the crystal's structure and ground state.", "The crystal's relaxation began in space group C2 with 8 atoms in the primitive cell, and didn't keep that symmetry.", "Started from a learned potential's guess instead, DFT relaxes the crystal into another form, with space group P1 and 11.27 Å³ per atom, which is 10 meV per atom lower, and which the energy above the hull doesn't count."]}, "run_times": {"this_property": ["r²SCAN+rVV10 single point, 24 runs (spin-polarised): from 17 s (16 atoms, 108 k-points) to 71 s (32 atoms, 72 k-points) on 16 vCPUs (AMD EPYC), summing to 18 min.", "UppASD, classical Heisenberg Monte Carlo temperature scan with the model's ground state (2 spins and 8 couplings per cell, supercells of some thousands of spins): 18 s on 16 vCPUs (Intel Xeon).", "Together these used 4.8 vCPU-hours."]}}